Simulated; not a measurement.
{"formula": "ZrS2", "space_group": "P-3m1", "property": "the optical frequencies, with the atoms that move in each", "method": {"name": "lattice dynamics at Γ, starting from the crystal as relaxed in PBE+D3", "program": "our DFT code", "run_in": "PBE+D3", "as_run": ["Our DFT code calculated the vibrations at Γ by perturbation theory in PBE+D3, for the relaxed crystal."], "in_general": "The harmonic frequencies at the zone centre of the primitive cell are calculated in the ground state's own method and magnetic order, for a metal or an insulator. They leave out the longitudinal shift, anharmonicity and the rest of the zone, so they can't show that a crystal is stable. Against 15 or more crystals' measurements, r²SCAN's and HSE06's highest frequency was typically 2 or 3% off, more if soft. Our DFT code gives the force constants, or VASP the forces on displaced atoms, from which our own scripts take them. The scripts impose the crystal's symmetry and the acoustic sum rule, and find the modes."}, "notes": ["Our DFT code calculated the vibrations at Γ by perturbation theory in PBE+D3, for the relaxed crystal."], "structure": {"cell": {"a": 3.635, "c": 5.72}, "sites": [["Zr", "1a", 0, 0, 0], ["S", "2d", "1/3", "2/3", 0.2553]], "relaxed_in": "PBE+D3", "starting_structure": "a calculated one from the Materials Project"}, "values": {"lowest_optical_vibration_at_Γ_in_cm⁻¹": 157, "highest_vibration_at_Γ_without_the_longitudinal_shift_in_cm⁻¹": 323}, "notes_on_the_results": {"notes": ["Optical vibrations at Γ in cm⁻¹, each with the element that has the largest share of its kinetic energy: 157 (×2, 59% S), 250 (×2, 100% S), 321 (100% S), 323 (59% S). In a polar crystal these are the transverse frequencies.", "Each element's frequency in cm⁻¹, if one of its atoms moved in every primitive cell, all in step, with the other atoms held, as a root mean square over sites and directions: Zr 146 and S 230. That leaves out the forces between an atom and its own copies, the nearest 3.6 Å away, so an atom that moved alone could be far faster. The root mean square of all the frequencies at Γ, with the three acoustic ones as zero, is 206 cm⁻¹."]}, "run_times": {"this_calculation": ["Our DFT code, PBE+D3 DFPT Γ-point phonons with their ground state (3 atoms, 450 k-points): 8 s on 4 vCPUs (AMD EPYC)."]}}